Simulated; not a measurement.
{"formula": "Ho3GaO6", "space_group": "Cmc2_1", "property": "Bader charges", "method": {"name": "r²SCAN, with Bader's analysis of the density", "program": "our DFT code", "known_error": "In our tests on ten compounds of lanthanides with 4f in the core, our DFT code's charge on the lanthanide was 0.03 to 0.08 e higher than VASP's, and no other element's differed by more."}, "notes": ["A Bader charge is not an oxidation state: in a salt it's usually smaller, and in an alloy it also counts how the atoms share the space.", "Our own script averages the atoms' charges, and gives any maximum of the density on a bond between two like atoms of a non-metal or metalloid to those atoms.", "The remaining notes are on the crystal's structure and ground state.", "Ho is calculated as trivalent, with its 4f electrons held in the core, so their moment and levels are left out. Its PAW file is pslibrary's, regenerated with an added f projector that was set by agreement with VASP.", "The gap in r²SCAN is usually too narrow, but the 4f levels that are left out, above all Pr's and Tb's, can really lie inside a wide gap, and make the real one narrower still."], "values": {"mean_charges_e": {"Ho": 2.19, "Ga": 1.85, "O": -1.4}, "mean_basin_volumes_Å3": {"Ho": 12.9, "Ga": 9.2, "O": 13.6}}, "structure": {"cell": {"a": 8.776, "b": 10.999, "c": 5.372}, "sites": [["Ho", "4a", 0, 0.102, 0], ["Ho", "8b", 0.1929, 0.3949, 0.0484], ["Ga", "4a", 0, 0.3067, 0.5787], ["O", "4a", 0, 0.284, 0.2409], ["O", "4a", 0, 0.4614, 0.7228], ["O", "8b", 0.1585, 0.236, 0.7585], ["O", "8b", 0.1604, 0.0169, 0.2749]], "relaxed_in": "r²SCAN", "starting_structure": "a measured one from the Crystallography Open Database"}, "ground_state": {"method": "r²SCAN", "program": "our DFT code", "energy_above_hull_meV_per_atom": 0, "magnetic_order_without_4f_moments": "none"}, "run_times": {"this_property": ["Our DFT code, r²SCAN single point with Bader charges (20 atoms, 180 k-points): 46 s on 4 vCPUs (AMD EPYC)."]}}